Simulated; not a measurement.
{"formula": "Ba5Cu2S6", "space_group": "Pbam", "property": "electric field gradients and quadrupole couplings", "method": {"name": "r²SCAN+rVV10", "program": "dft", "known_error": "In our tests on 74 crystals, 83 quadrupole couplings of various elements lay typically 10% from the measured ones, and within 25% four times in five, though small ones can be far off."}, "notes": ["The gradients are for atoms at rest. Vzz is the tensor's principal value of largest size. A coupling is the size of eQVzz/h, for the isotope's tabulated quadrupole moment Q (Stone, IAEA, INDC(NDS)-0833, 2021). A site's number counts its element's sites in the structure's order.", "The remaining notes are on the crystal's structure and ground state.", "r²SCAN+rVV10 puts Cu's and Ag's filled d levels too high, so such a compound's gap is typically 0.6 to 1.1 eV too narrow, and can close."], "structure": {"cell": {"a": 12.394, "b": 14.407, "c": 4.12}, "sites": [["Ba", "2a", 0, 0, 0], ["Ba", "4g", 0.1384, 0.4494, 0], ["Ba", "4g", 0.151, 0.7459, 0], ["Cu", "4h", 0.0671, 0.2595, 0.5], ["S", "4g", 0.1059, 0.2053, 0], ["S", "4h", 0.0512, 0.6124, 0.5], ["S", "4h", 0.1719, 0.9149, 0.5]], "relaxed_in": "r²SCAN+rVV10", "starting_structure": "a calculated one from the Alexandria database"}, "values": {"sites": {"Ba1": {"Vzz_1e21_V_per_m2": -6.29, "asymmetry": 0.58, "isotope": "137Ba", "quadrupole_coupling_size_MHz": 35.9, "highest_NQR_line_MHz": 18.9}, "Ba2": {"Vzz_1e21_V_per_m2": 6.75, "asymmetry": 0.48, "isotope": "137Ba", "quadrupole_coupling_size_MHz": 38.5, "highest_NQR_line_MHz": 20.0}, "Ba3": {"Vzz_1e21_V_per_m2": -4.62, "asymmetry": 0.02, "isotope": "137Ba", "quadrupole_coupling_size_MHz": 26.4, "highest_NQR_line_MHz": 13.2}, "Cu": {"Vzz_1e21_V_per_m2": 11.7, "asymmetry": 0.19, "Vzz_axis": "at 87° to its shortest bond (to S)", "isotope": "63Cu", "quadrupole_coupling_size_MHz": 62.2, "highest_NQR_line_MHz": 31.3}, "S1": {"Vzz_1e21_V_per_m2": 5.95, "asymmetry": 0.62, "isotope": "33S", "quadrupole_coupling_size_MHz": 9.99, "highest_NQR_line_MHz": 5.3}, "S2": {"Vzz_1e21_V_per_m2": 4.91, "asymmetry": 0.12, "isotope": "33S", "quadrupole_coupling_size_MHz": 8.24, "highest_NQR_line_MHz": 4.13}, "S3": {"Vzz_1e21_V_per_m2": 0.89, "asymmetry": 0.48, "isotope": "33S", "quadrupole_coupling_size_MHz": 1.5, "highest_NQR_line_MHz": 0.776}}}, "ground_state": {"method": "r²SCAN+rVV10", "program": "dft", "energy_above_hull_meV_per_atom": 106, "magnetic_order": "none"}, "notes_on_the_results": {"notes": ["By Löwdin's projections, Cu's d orbitals hold 9.79 electrons, and dxy + dx²−y² − (dxz + dyz)/2 − dz² is −0.01, with z along the axis of Vzz. These counts move charge from anions to cations, so they compare only between sites with like neighbours, and to about 0.03 electron. A positive imbalance makes Vzz more positive, but uneven p orbitals, which aren't counted, often outweigh it."]}, "run_times": {"this_property": ["r²SCAN+rVV10 single point with electric field gradients (26 atoms, 81 k-points): 25 s on 16 vCPUs (AMD EPYC).", "r²SCAN+rVV10 single point (26 atoms, 81 k-points): 31 s on 16 vCPUs (AMD EPYC).", "Together these used 15 vCPU-minutes."]}}